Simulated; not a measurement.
{"formula": "MgRhF6", "space_group": "R-3", "property": "barrier to an ion's migration", "of": {"ion": "F", "charge": -1, "mechanism": "vacancy", "path": "the easiest that leads in all three directions"}, "method": {"name": "r²SCAN in a supercell, on paths from nudged elastic bands in the learned potential PET-OMat", "program": "The DFT code, with UPET 0.3.1 and ASE 3.30 for the paths", "known_error": "For halide vacancies in seven simple salts in our tests, plain r²SCAN missed measured barriers by about 0.15 eV on average, and made the fluorides' too low; none of those tests was on a magnet."}, "notes": ["The barrier is the least energy, above the lowest form of one isolated vacancy, at which the hops that were found join into one network in three directions. The energy to make the vacancy, its binding to other defects, and zero-point motion are left out.", "The supercell has 64 atoms and repeats every 10.0 Å, with the crystal's lattice held. The vacancy is made by removing F⁻, against a uniform background charge, so no polaron goes with it.", "The potential's own figures and the size corrections come from structures that the learned potential PET-OMat relaxed and DFT didn't. The potential was trained on PBE, and has no notion of charge.", "Each energy has its own size correction, for the strain between the defect and its periodic copies, which the potential finds in a cell of 256 atoms.", "The search follows a limited number of forms and hops, and can miss a lower path.", "Fixed settings of the search for hops, unless a run says otherwise: BFGS relaxes the defect's forms to 0.015 eV/Å or for 150 steps, whichever comes first. Each hop is first relaxed halfway along, in up to 5 of the roomiest ways past the atoms in between. Only hops that may bear on a barrier, and a few more, get a band, by one of those ways. Another way gets one only if its middle lies below that band's top, so a lower way can be missed. A band starts with 5 to 9 images between its ends, and has springs of 1 eV/Å² and the improved tangent. FIRE moves it to 0.3 eV/Å or for 25 steps, and then, with its top image climbing and looser limits for the others, to 0.04 eV/Å or for 80 steps. A band that passes a resting place is split there. A top image that hasn't settled is then moved on its own, by BFGS. A hop is given up if its ends relax to other places, if over 0.12 eV/Å is left on its top image, or if an atom jumps over 2.2 Å between images. In a larger cell BFGS relaxes each form and saddle to 0.01 eV/Å or for 110 steps, with a saddle kept from moving along its unstable mode, or along its band if none is found. It counts as lost there if its fastest atom's distance to one of its 4 nearest neighbours changes by over 0.3 Å. Any band still running 120 minutes into the search is stopped, and so is any relaxation at 180 minutes.", "Fixed settings of the denser bands in PET-OMat: up to 12 hops that still have no saddle, and may decide the easiest path or the barrier that was asked for, get such bands from two starts, and keep the lower. Those have 7 to 35 images between their ends, whatever number the run has set, and springs of 5 eV/Å². FIRE moves them whole for up to 250 steps, and only then do their top images climb, by BFGS. They are given up 220 minutes into the search, and in this potential the search's other two limits on time are 180 minutes longer than usual.", "Fixed settings of DFT's correction of a hop: it takes up to 10 quasi-Newton steps, which start from the potential's force constants and move no atom over 0.2 Å. They end once the next is predicted to change the energy by under 0.02 eV, or 0.06 after the last that is allowed, and that change is added. A saddle whose first forces reach 0.15 eV/Å (rms) is also tested by a step off it, if any step is left.", "The remaining notes are on the crystal's structure and ground state.", "r²SCAN can choose the wrong magnetic order, or give one to a crystal that really has none."], "caution": "Some of these results are doubtful; see the notes after them.", "values": {"barrier_in_all_three_directions_eV": 1.0, "hops_calculated_in_DFT": [{"between": "two F sites", "length_Å": 2.72, "saddle_above_the_lowest_form_eV": 0.83}, {"between": "two F sites", "length_Å": 2.8, "saddle_above_the_lowest_form_eV": 1.0}], "neighbours_of_the_moving_ion": {"at_the_limiting_saddle": "1 Mg at 1.91 Å and 2 Rh at 2.56 to 2.66 Å", "nearest_other_atom_there": "F at 2.53 Å", "nearest_Mg_there_had_they_not_moved": "1.72 Å", "nearest_Mg_when_it_is_on_its_lattice_site": "1 at 1.99 Å"}, "size_correction_in_the_barrier_eV": -0.06, "by_the_learned_potential_alone": {"barrier_in_all_three_directions_eV": 0.94, "energies_along_the_limiting_hop_without_size_correction_eV": [0.0, 0.22, 1.0, 0.64, 0.31, 0.12, 0.0], "limiting_hop_bows_by_Å": 0.4}}, "structure": {"cell": {"a": 4.995, "c": 13.551}, "sites": [["Mg", "3a", 0, 0, 0], ["Rh", "3b", 0, 0, 0.5], ["F", "18f", 0.0089, 0.3706, 0.2491]], "relaxed_in": "r²SCAN", "starting_structure": "a calculated one from the Materials Project"}, "ground_state": {"method": "r²SCAN", "program": "dft", "energy_above_hull_meV_per_atom": 0, "magnetic_order": "ferromagnetic", "kind_of_order_is_decided_in_this_method": false}, "notes_on_the_results": {"notes": ["The supercell's net moment is 8.0 μB with the vacancy at rest, and 8.0 at the saddle. Each was started from one pattern of spins, and other states of the spins or orbitals, which weren't searched, could shift the barrier.", "On the potential's vacancy and saddle, r²SCAN found forces of 0.21 eV/Å (rms). Relaxing them in r²SCAN moved atoms by up to 0.09 Å. That took 1 step for the vacancy and 1 step for the saddle.", "Of 9 candidate hops, the potential has a finished band for 7. With no correction for the cell's size, it has the limiting hop's top at 1.00 eV. The lowest hops that this calculation left to the potential are one of 2.81 Å in the ab plane, with its top at 0.70 eV; one of 2.69 Å in the ab plane, at 0.76 eV; one of 2.94 Å, at 0.96 eV. Those with no finished band include one of 3.83 Å, whose roughly relaxed middle lies at 2.73 eV.", "The easiest path, which crosses the crystal in the ab plane, takes 0.67 eV, by a calculation that rests partly on structures which only the potential relaxed.", "To the potential this lattice is squeezed, with a mean pressure of 2.5 GPa, which can shift its own values. PET-OMat takes no spins as input, and learned mostly from parallel ones.", "In the supercell the potential has 0.76 eV for the saddle that limits its own easiest path, and on the same structures, with no atom moved, a second potential, MACE-MPA-0, has 0.86 eV.", "The remaining notes are on the crystal's structure and ground state.", "The magnetic order is undecided, since the lowest states are too close to rank with confidence.", "The gap depends on the order: in r²SCAN and on the same k-points, another state, with opposed spins and no net moment, has a gap that is 0.11 eV wider.", "Without a U, the gap in r²SCAN of a compound with moments on an open d shell can be several times too narrow.", "The ground state leaves out spin–orbit coupling, which is strong on Rh, and can change or remove the moments, and with them the order and any gap."]}, "run_times": {"this_property": ["The learned potential PET-OMat, relaxations and nudged elastic bands for a vacancy's hops, then single points of the smaller cell in MACE-MPA-0 (63 atoms, at least 7 paths, minima and saddles relaxed again with 255 atoms): 3.6 min on 16 vCPUs (AMD EPYC).", "The learned potential PET-OMat, finite-difference Hessian to precondition DFT's steps, 3 runs (63 atoms): 34 to 54 s each on 4 vCPUs (AMD EPYC), summing to 2.2 min.", "r²SCAN single point, 8 runs (63 atoms, 9 k-points, spin-polarised, charged cell): 39 to 58 s each on 16 vCPUs (AMD EPYC), summing to 6.2 min.", "Together these used 2.8 vCPU-hours."]}}